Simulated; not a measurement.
{"material": "amorphous Sn₂₉Zn₂₉In₂₈Ge₁₄ oxide", "nominal_atomic_percent": {"Ge": 5.45, "In": 10.89, "O": 61.09, "Sn": 11.28, "Zn": 11.28}, "how_its_cells_were_made": "The learned potential PET-MAD-S 1.6 cooled 6 melts of about 101 atoms (starting temperature 3100 to 4000 K) at 68 to 88 K/ps, with its pressure corrected to DFT's, to 45% of their starting temperature, and then to 300 K in a few ps. VASP, in r²SCAN+rVV10 without spin, then relaxed each glass's atoms and volume at 0 K. Springs kept the hot anions from pairing. So fast a quench leaves more disorder than a real glass has, and the composition may really crystallise or unmix.", "cell": "Number 3 of 6. One cell's values scatter about the glass's.", "atoms_in_the_cell": {"Ge": 5, "In": 10, "O": 61, "Sn": 12, "Zn": 12}, "structure": {"method": "A learned potential's quench, last relaxed in r²SCAN+rVV10 by our DFT code.", "cubic_cell_side_angstrom": 10.856, "positions_angstrom": {"Ge": [[0.31, 0.62, 0.42], [8.6, 5.8, 0.38], [6.6, 5.28, 5.96], [3.66, 4.42, 8.53], [2.74, 1.65, 6.29]], "In": [[9.41, 8.64, 10.77], [10.24, 1.12, 7.86], [1.12, 6.98, 0.21], [7.61, 0.35, 10.23], [6.28, 5.2, 2.87], [2.42, 1.47, 2.67], [6.32, 8.5, 4.92], [0.75, 3.63, 10.11], [1.03, 7.74, 3.66], [5.38, 2.44, 5.02]], "O": [[5.69, 6.81, 6.1], [3.94, 5.33, 10.03], [10.12, 6.91, 4.17], [7.61, 8.9, 6.64], [8.19, 4.88, 2.0], [2.57, 2.59, 0.1], [6.49, 3.59, 6.46], [1.01, 1.85, 6.46], [3.46, 0.95, 4.77], [3.6, 3.15, 6.03], [10.19, 3.82, 3.39], [10.2, 2.93, 8.74], [8.15, 0.98, 8.22], [0.01, 2.3, 0.88], [5.58, 7.52, 8.79], [10.12, 9.61, 3.66], [3.1, 0.61, 7.64], [7.84, 5.92, 7.23], [6.8, 5.87, 0.22], [1.53, 10.82, 1.44], [8.26, 8.78, 1.73], [9.56, 0.97, 5.75], [7.91, 9.26, 9.53], [0.07, 5.54, 8.54], [7.47, 3.8, 8.93], [6.79, 10.75, 1.39], [0.79, 1.26, 3.96], [2.48, 8.05, 8.12], [9.91, 6.88, 1.05], [2.76, 6.62, 4.22], [4.71, 8.9, 3.58], [0.55, 8.67, 10.05], [8.89, 1.55, 2.97], [6.78, 7.3, 3.18], [9.65, 3.98, 6.25], [9.55, 10.74, 0.55], [2.1, 3.68, 8.43], [4.13, 0.63, 1.85], [1.57, 5.07, 0.59], [0.3, 10.13, 7.22], [1.75, 9.31, 4.85], [2.93, 3.51, 2.91], [7.29, 10.29, 4.28], [9.51, 4.35, 10.81], [4.64, 9.23, 6.45], [1.24, 4.36, 5.3], [5.13, 3.22, 0.7], [4.46, 5.69, 1.89], [5.08, 4.73, 4.62], [6.01, 1.01, 6.49], [1.99, 7.96, 1.82], [0.65, 0.56, 9.55], [6.24, 2.74, 3.23], [8.73, 6.73, 9.57], [3.23, 10.34, 9.88], [7.57, 2.28, 0.54], [3.55, 5.57, 7.18], [4.73, 3.04, 8.66], [4.63, 8.35, 0.87], [5.7, 0.8, 9.31], [7.61, 5.24, 4.57]], "Sn": [[5.85, 1.63, 1.68], [3.4, 4.24, 0.98], [3.07, 4.71, 4.6], [9.19, 4.62, 8.22], [0.21, 10.52, 5.15], [10.67, 2.73, 4.98], [8.55, 10.52, 2.72], [1.71, 9.78, 8.7], [9.17, 3.09, 1.74], [7.5, 7.72, 8.24], [6.53, 2.28, 8.03], [4.18, 7.48, 7.34]], "Zn": [[3.61, 9.84, 4.78], [1.09, 4.82, 7.14], [3.8, 7.42, 2.6], [4.92, 10.62, 7.77], [3.68, 1.44, 9.79], [7.78, 10.85, 6.14], [9.52, 5.23, 4.68], [6.14, 8.83, 1.95], [5.14, 6.86, 10.65], [6.58, 3.97, 10.6], [8.74, 7.38, 3.0], [3.31, 9.8, 0.89]]}}, "density": {"method": "The volume that VASP's r²SCAN+rVV10 gave after the learned potential's quench.", "known_error": "It was 4% from the measured density (root mean square) in 45 oxide glasses and dense films.", "g_per_cm3": 6.1}, "thermal_conductivity": {"method": "Calculated by the harmonic theory of Allen and Feldman, in r²SCAN+rVV10 without spin, by our plane-wave PAW DFT code. That relaxed the cell's atoms again at its volume, to 0.003 eV/Å, and found its force constants by perturbation theory, at 500 eV and Γ. They were interpolated to 4×4×4 wavevectors, with the long-ranged forces of the Born charges. A mode's diffusivity sums its couplings to the others by the heat flux, and we gave that sum's delta function a Gaussian's standard deviation of 0.99 meV, which is four spacings of the lower half of the modes. The modes have Bose–Einstein statistics, and the structure is frozen at every temperature. Anharmonicity, the long free paths of sound waves, any electrons' heat and a film's interfaces are left out.", "known_error": "It usually reads low, and it failed its check on films. For about 55 bulk oxide glasses at room temperature, it gave a median 0.8 of the measured value, and 0.65 to 1.1 for eight in ten. About a quarter of those were measured as diffusivities, which we multiplied by our own heat capacities. For 19 oxide and nitride films the median was 0.8 too, but that range was 0.5 to 1.6, and it predicted the changes between one laboratory's films no better than assuming none. In–Zn and In–Ga–Zn oxides read 0.45 to 0.75, and no oxide of Hf or Zr could be checked. Other temperatures are nearly unchecked, and the cold values can be much lower still, as Si₃N₄'s was at 100 K.", "cautions": ["Some of these results are doubtful; see the notes after them."], "at_300_k_w_per_m_k": 0.758, "along_x_y_and_z_at_300_k_w_per_m_k": [0.764, 0.791, 0.72], "by_temperature_w_per_m_k": {"100 K": 0.44, "150 K": 0.57, "200 K": 0.657, "250 K": 0.717, "300 K": 0.758, "400 K": 0.809, "500 K": 0.837, "600 K": 0.853}, "notes_on_the_results": {"cautions": ["In this cell, some interpolated modes away from Γ are imaginary, and are left out."]}}, "dielectric_response": {"method": "Perturbation theory in r²SCAN+rVV10 by our DFT code, on a shifted 2×2×2 mesh, with the ions' part from the harmonic modes at Γ. One soft mode can dominate that part in a cell.", "known_error": "These weren't themselves checked against measurements. In 356 oxide cells both constants were a median 2% above those of a method in VASP, whose static constant erred by about 25% against measured oxides. That one was 1.6 to 1.8 times too high for five of nine films with much La or Zr, and only 0.4 to 0.6 of the four highest measured constants, those of Nb₂O₅, SrTa₂O₆, LaLuO₃ and a bismuth borate.", "electronic_dielectric_constant": 4.15, "static_dielectric_constant": 17.0, "mean_born_charges_e": {"Ge": 3.47, "In": 3.28, "O": -2.04, "Sn": 4.0, "Zn": 2.2}}, "run_times": ["r²SCAN+rVV10 relaxation, perturbation theory with a field and Allen–Feldman sums in our DFT code (100 atoms): 701 s on 16 vCPUs (AMD EPYC)."]}